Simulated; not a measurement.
{"material": "amorphous Be₀.₆Y₀.₄O₁.₂ on GaN", "family": "amorphous insulators on GaN and silicon carbide", "design": {"channel": "GaN", "host": "Be", "guest": "Y", "share": 0.4, "nitrogen": 0}, "what": "one periodic stack of amorphous Be₀.₆Y₀.₄O₁.₂ and GaN(0001), with two interfaces", "formula": "Be36Ga120Y24H18N120O81", "method": "Quenched from the melt with the learned potential PET-MAD, and partly relaxed in r²SCAN with the channel's inner planes held. The barriers use this stack's line-up, HSE06 edges for the channel, and dielectric-dependent PBE0 edges for the vibrating glass. The channel is two mirrored halves, whose backs are capped with hydrogen and face each other across a gap.", "check_against_measurements": {"summary": "Barriers for holes were compared with 18 photoemission values from three groups, mostly of simple oxides on GaN. A change of insulator within one group's values was 0.63 eV off, against 1.03 eV for predicting no change, but among the metal oxides alone it was hardly better than predicting no change. Barriers for electrons failed the same check (1.6 eV off, no better than no change), and oxynitrides, the interface's own dipole and the other properties are unchecked.", "properties": {"barrier for holes": {"bar": "missed, with an error in a change of 0.63 eV, where 0.5 was allowed and predicting no change gives 1.03", "least_change_taken_as_resolved": "0.65 eV"}}, "failed": {"barrier for electrons": "an error in a change of 1.63 eV, against a bar of 0.50 and 1.60 for predicting no change"}}, "known_limit": "Against 12 measured cases on GaN and SiC, ten of this method's conduction edges were within about 0.8 eV, as often high as low. MgO's was about 3 eV too low, and that of an oxide of Al and Ti 1.5 eV too high. So a change in the barrier for electrons between insulators was no better than predicting none.", "caveats": ["By our own rule, a cell is partly crystallised if its cations' strongest Bragg peak is over half a perfect crystal's. Glassy ones have 0.15 to 0.4 of it, and some lie between.", "The hybrid's gaps of these glasses can miss those of real films by about 2 eV either way. Silica's is 9.9 eV against a measured 8.9 (Afanas'ev and Stesmans, 2000), and MgO's barriers on GaN are 2.3 eV for holes and 0.1 for electrons, against a measured 1.2 and 2.8 (Supardan and colleagues, 2019)."], "quench_ps": 14.1, "partly_crystallised": false, "strongest_bragg_peak_of_the_cations": 0.133, "barriers_ev": {"electrons": 2.045, "holes": 1.512}, "r2scan_gap_at_one_k_point_ev": 2.396, "largest_force_left_ev_angstrom": 0.057, "structure_from_learned_potential": {"lattice_angstrom": [[9.567, 5.524, 0.0], [-9.567, 5.524, 0.0], [0.0, 0.0, 45.368]], "sites_fractional": [["Ga", 0.003, 0.4979, 0.6201], ["Ga", 0.1742, 0.8344, 0.6158], ["Ga", 0.0087, 0.0014, 0.6207], ["Ga", 0.1669, 0.3261, 0.62], ["Ga", 0.3358, 0.6679, 0.6208], ["Ga", 0.3366, 0.1645, 0.6168], ["Ga", 0.5029, 0.5008, 0.6189], ["Ga", 0.6728, 0.8378, 0.6204], ["Ga", 0.5055, 0.0047, 0.6163], ["Ga", 0.6727, 0.3402, 0.6158], ["Ga", 0.8429, 0.6739, 0.6192], ["Ga", 0.8324, 0.1673, 0.6175], ["N", 0.1689, 0.6635, 0.6049], ["N", 0.338, 0.0006, 0.6022], ["N", 0.1699, 0.1644, 0.6039], ["N", 0.3329, 0.4986, 0.606], ["N", 0.5046, 0.8344, 0.6054], ["N", 0.5017, 0.3347, 0.6039], ["N", 0.6721, 0.6703, 0.6059], ["N", 0.8407, 0.0014, 0.6059], ["N", 0.6708, 0.1714, 0.6026], ["N", 0.8416, 0.5071, 0.6044], ["N", 0.0065, 0.8375, 0.604], ["N", 0.0028, 0.3325, 0.6051], ["Ga", 0.1669, 0.6655, 0.5616], ["Ga", 0.3339, 0.0004, 0.5601], ["Ga", 0.1664, 0.1661, 0.5613], ["Ga", 0.3327, 0.4995, 0.5623], ["Ga", 0.5004, 0.8328, 0.5618], ["Ga", 0.4999, 0.3335, 0.5609], ["Ga", 0.6676, 0.6674, 0.562], ["Ga", 0.8347, 0.9998, 0.562], ["Ga", 0.6673, 0.1671, 0.5603], ["Ga", 0.8353, 0.5018, 0.5613], ["Ga", 0.0006, 0.8345, 0.5612], ["Ga", 0.0008, 0.3336, 0.5617], ["N", 0.0, 0.5, 0.5471], ["N", 0.1667, 0.8333, 0.5471], ["N", 0.0, 0.0, 0.5471], ["N", 0.1667, 0.3333, 0.5471], ["N", 0.3333, 0.6667, 0.5471], ["N", 0.3333, 0.1667, 0.5471], ["N", 0.5, 0.5, 0.5471], ["N", 0.6667, 0.8333, 0.5471], ["N", 0.5, 0.0, 0.5471], ["N", 0.6667, 0.3333, 0.5471], ["N", 0.8333, 0.6667, 0.5471], ["N", 0.8333, 0.1667, 0.5471], ["Ga", 0.0, 0.5, 0.504], ["Ga", 0.1667, 0.8333, 0.504], ["Ga", 0.0, 0.0, 0.504], ["Ga", 0.1667, 0.3333, 0.504], ["Ga", 0.3333, 0.6667, 0.504], ["Ga", 0.3333, 0.1667, 0.504], ["Ga", 0.5, 0.5, 0.504], ["Ga", 0.6667, 0.8333, 0.504], ["Ga", 0.5, 0.0, 0.504], ["Ga", 0.6667, 0.3333, 0.504], ["Ga", 0.8333, 0.6667, 0.504], ["Ga", 0.8333, 0.1667, 0.504], ["N", 0.1667, 0.6667, 0.4898], ["N", 0.3333, 1.0, 0.4898], ["N", 0.1667, 0.1667, 0.4898], ["N", 0.3333, 0.5, 0.4898], ["N", 0.5, 0.8333, 0.4898], ["N", 0.5, 0.3333, 0.4898], ["N", 0.6667, 0.6667, 0.4898], ["N", 0.8333, 1.0, 0.4898], ["N", 0.6667, 0.1667, 0.4898], ["N", 0.8333, 0.5, 0.4898], ["N", 0.0, 0.8333, 0.4898], ["N", 1.0, 0.3333, 0.4898], ["Ga", 0.1667, 0.6667, 0.4467], ["Ga", 0.3333, 1.0, 0.4467], ["Ga", 0.1667, 0.1667, 0.4467], ["Ga", 0.3333, 0.5, 0.4467], ["Ga", 0.5, 0.8333, 0.4467], ["Ga", 0.5, 0.3333, 0.4467], ["Ga", 0.6667, 0.6667, 0.4467], ["Ga", 0.8333, 1.0, 0.4467], ["Ga", 0.6667, 0.1667, 0.4467], ["Ga", 0.8333, 0.5, 0.4467], ["Ga", 0.0, 0.8333, 0.4467], ["Ga", 1.0, 0.3333, 0.4467], ["N", 0.0, 0.5, 0.4326], ["N", 0.1667, 0.8333, 0.4326], ["N", 0.0, 0.0, 0.4326], ["N", 0.1667, 0.3333, 0.4326], ["N", 0.3333, 0.6667, 0.4326], ["N", 0.3333, 0.1667, 0.4326], ["N", 0.5, 0.5, 0.4326], ["N", 0.6667, 0.8333, 0.4326], ["N", 0.5, 0.0, 0.4326], ["N", 0.6667, 0.3333, 0.4326], ["N", 0.8333, 0.6667, 0.4326], ["N", 0.8333, 0.1667, 0.4326], ["Ga", 0.0, 0.5, 0.3895], ["Ga", 0.1667, 0.8333, 0.3895], ["Ga", 0.0, 0.0, 0.3895], ["Ga", 0.1667, 0.3333, 0.3895], ["Ga", 0.3333, 0.6667, 0.3895], ["Ga", 0.3333, 0.1667, 0.3895], ["Ga", 0.5, 0.5, 0.3895], ["Ga", 0.6667, 0.8333, 0.3895], ["Ga", 0.5, 0.0, 0.3895], ["Ga", 0.6667, 0.3333, 0.3895], ["Ga", 0.8333, 0.6667, 0.3895], ["Ga", 0.8333, 0.1667, 0.3895], ["N", 0.1667, 0.6667, 0.3753], ["N", 0.3333, 1.0, 0.3753], ["N", 0.1667, 0.1667, 0.3753], ["N", 0.3333, 0.5, 0.3753], ["N", 0.5, 0.8333, 0.3753], ["N", 0.5, 0.3333, 0.3753], ["N", 0.6667, 0.6667, 0.3753], ["N", 0.8333, 1.0, 0.3753], ["N", 0.6667, 0.1667, 0.3753], ["N", 0.8333, 0.5, 0.3753], ["N", 0.0, 0.8333, 0.3753], ["N", 1.0, 0.3333, 0.3753], ["H", 0.3333, 1.0, 0.3529], ["H", 0.1667, 0.1667, 0.3529], ["H", 0.3333, 0.5, 0.3529], ["H", 0.5, 0.8333, 0.3529], ["H", 0.6667, 0.6667, 0.3529], ["H", 0.6667, 0.1667, 0.3529], ["H", 0.8333, 0.5, 0.3529], ["H", 0.0, 0.8333, 0.3529], ["H", 1.0, 0.3333, 0.3529], ["Ga", 0.9967, 0.4947, 0.9999], ["Ga", 0.1643, 0.8298, 0.9992], ["Ga", 0.0004, 0.9951, 0.0008], ["Ga", 0.1718, 0.3292, 0.9997], ["Ga", 0.3341, 0.6665, 0.0015], ["Ga", 0.3344, 0.1615, 0.0004], ["Ga", 0.5, 0.4964, 0.0023], ["Ga", 0.6673, 0.836, 0.9976], ["Ga", 0.5003, 0.9987, 0.0007], ["Ga", 0.6638, 0.3341, 0.0004], ["Ga", 0.8315, 0.6642, 0.9967], ["Ga", 0.8327, 0.1634, 0.0019], ["N", 0.1647, 0.6635, 0.0135], ["N", 0.332, 0.9944, 0.0139], ["N", 0.1674, 0.1623, 0.0144], ["N", 0.3331, 0.4992, 0.0144], ["N", 0.5014, 0.8329, 0.0143], ["N", 0.4975, 0.3289, 0.0156], ["N", 0.6669, 0.6689, 0.0128], ["N", 0.8342, 0.997, 0.0143], ["N", 0.6649, 0.1669, 0.0143], ["N", 0.8327, 0.4998, 0.0139], ["N", 0.997, 0.8258, 0.0138], ["N", 0.0038, 0.3304, 0.0135], ["Ga", 0.1662, 0.6666, 0.0569], ["Ga", 0.3331, 0.9992, 0.0571], ["Ga", 0.1667, 0.1661, 0.0572], ["Ga", 0.3332, 0.4997, 0.0575], ["Ga", 0.5011, 0.8335, 0.0572], ["Ga", 0.4998, 0.3323, 0.0579], ["Ga", 0.668, 0.6681, 0.0564], ["Ga", 0.8331, 0.9988, 0.0572], ["Ga", 0.6662, 0.1671, 0.0573], ["Ga", 0.8333, 0.5009, 0.0568], ["Ga", 0.9992, 0.8314, 0.0568], ["Ga", 0.0011, 0.3334, 0.057], ["N", 0.0, 0.5, 0.0714], ["N", 0.1667, 0.8333, 0.0714], ["N", 0.0, 0.0, 0.0714], ["N", 0.1667, 0.3333, 0.0714], ["N", 0.3333, 0.6667, 0.0714], ["N", 0.3333, 0.1667, 0.0714], ["N", 0.5, 0.5, 0.0714], ["N", 0.6667, 0.8333, 0.0714], ["N", 0.5, 0.0, 0.0714], ["N", 0.6667, 0.3333, 0.0714], ["N", 0.8333, 0.6667, 0.0714], ["N", 0.8333, 0.1667, 0.0714], ["Ga", 0.0, 0.5, 0.1145], ["Ga", 0.1667, 0.8333, 0.1145], ["Ga", 0.0, 0.0, 0.1145], ["Ga", 0.1667, 0.3333, 0.1145], ["Ga", 0.3333, 0.6667, 0.1145], ["Ga", 0.3333, 0.1667, 0.1145], ["Ga", 0.5, 0.5, 0.1145], ["Ga", 0.6667, 0.8333, 0.1145], ["Ga", 0.5, 0.0, 0.1145], ["Ga", 0.6667, 0.3333, 0.1145], ["Ga", 0.8333, 0.6667, 0.1145], ["Ga", 0.8333, 0.1667, 0.1145], ["N", 0.1667, 0.6667, 0.1286], ["N", 0.3333, 1.0, 0.1286], ["N", 0.1667, 0.1667, 0.1286], ["N", 0.3333, 0.5, 0.1286], ["N", 0.5, 0.8333, 0.1286], ["N", 0.5, 0.3333, 0.1286], ["N", 0.6667, 0.6667, 0.1286], ["N", 0.8333, 1.0, 0.1286], ["N", 0.6667, 0.1667, 0.1286], ["N", 0.8333, 0.5, 0.1286], ["N", 0.0, 0.8333, 0.1286], ["N", 1.0, 0.3333, 0.1286], ["Ga", 0.1667, 0.6667, 0.1717], ["Ga", 0.3333, 1.0, 0.1717], ["Ga", 0.1667, 0.1667, 0.1717], ["Ga", 0.3333, 0.5, 0.1717], ["Ga", 0.5, 0.8333, 0.1717], ["Ga", 0.5, 0.3333, 0.1717], ["Ga", 0.6667, 0.6667, 0.1717], ["Ga", 0.8333, 1.0, 0.1717], ["Ga", 0.6667, 0.1667, 0.1717], ["Ga", 0.8333, 0.5, 0.1717], ["Ga", 0.0, 0.8333, 0.1717], ["Ga", 1.0, 0.3333, 0.1717], ["N", 0.0, 0.5, 0.1858], ["N", 0.1667, 0.8333, 0.1858], ["N", 0.0, 0.0, 0.1858], ["N", 0.1667, 0.3333, 0.1858], ["N", 0.3333, 0.6667, 0.1858], ["N", 0.3333, 0.1667, 0.1858], ["N", 0.5, 0.5, 0.1858], ["N", 0.6667, 0.8333, 0.1858], ["N", 0.5, 0.0, 0.1858], ["N", 0.6667, 0.3333, 0.1858], ["N", 0.8333, 0.6667, 0.1858], ["N", 0.8333, 0.1667, 0.1858], ["Ga", 0.0, 0.5, 0.229], ["Ga", 0.1667, 0.8333, 0.229], ["Ga", 0.0, 0.0, 0.229], ["Ga", 0.1667, 0.3333, 0.229], ["Ga", 0.3333, 0.6667, 0.229], ["Ga", 0.3333, 0.1667, 0.229], ["Ga", 0.5, 0.5, 0.229], ["Ga", 0.6667, 0.8333, 0.229], ["Ga", 0.5, 0.0, 0.229], ["Ga", 0.6667, 0.3333, 0.229], ["Ga", 0.8333, 0.6667, 0.229], ["Ga", 0.8333, 0.1667, 0.229], ["N", 0.1667, 0.6667, 0.2431], ["N", 0.3333, 1.0, 0.2431], ["N", 0.1667, 0.1667, 0.2431], ["N", 0.3333, 0.5, 0.2431], ["N", 0.5, 0.8333, 0.2431], ["N", 0.5, 0.3333, 0.2431], ["N", 0.6667, 0.6667, 0.2431], ["N", 0.8333, 1.0, 0.2431], ["N", 0.6667, 0.1667, 0.2431], ["N", 0.8333, 0.5, 0.2431], ["N", 0.0, 0.8333, 0.2431], ["N", 1.0, 0.3333, 0.2431], ["H", 0.3333, 1.0, 0.2656], ["H", 0.1667, 0.1667, 0.2656], ["H", 0.3333, 0.5, 0.2656], ["H", 0.5, 0.8333, 0.2656], ["H", 0.6667, 0.6667, 0.2656], ["H", 0.6667, 0.1667, 0.2656], ["H", 0.8333, 0.5, 0.2656], ["H", 0.0, 0.8333, 0.2656], ["H", 1.0, 0.3333, 0.2656], ["O", 0.8611, 0.5981, 0.8016], ["Be", 0.1769, 0.1505, 0.6723], ["Y", 0.2467, 0.7403, 0.7922], ["Y", 0.9892, 0.3007, 0.6873], ["O", 0.5957, 0.204, 0.8428], ["O", 0.0513, 0.8169, 0.704], ["Be", 0.7983, 0.6201, 0.7728], ["Be", 0.9469, 0.8636, 0.7691], ["O", 0.5314, 0.3253, 0.7977], ["O", 0.3433, 0.6828, 0.9601], ["O", 0.1142, 0.5881, 0.8791], ["O", 0.5618, 0.1873, 0.7541], ["O", 0.9829, 0.2141, 0.7511], ["O", 0.8919, 0.7046, 0.6596], ["O", 0.1584, 0.3725, 0.8629], ["Y", 0.8621, 0.9752, 0.9271], ["Be", 0.6707, 0.2947, 0.7265], ["O", 0.1707, 0.4573, 0.9183], ["Be", 0.5031, 0.7667, 0.8349], ["Be", 0.4256, 0.8298, 0.9456], ["O", 0.8087, 0.0386, 0.7065], ["Be", 0.815, 0.6497, 0.9201], ["Y", 0.6451, 0.145, 0.7972], ["O", 0.8389, 0.3435, 0.7948], ["Be", 0.3489, 0.299, 0.9493], ["O", 0.8125, 0.8706, 0.7805], ["O", 0.4551, 0.478, 0.7214], ["O", 0.6618, 0.3556, 0.9598], ["O", 0.0031, 0.972, 0.9608], ["O", 0.6781, 0.4487, 0.7195], ["O", 0.0715, 0.1503, 0.7967], ["O", 0.8386, 0.7932, 0.9027], ["O", 0.0229, 0.5801, 0.722], ["O", 0.7026, 0.0615, 0.9129], ["O", 0.3759, 0.3336, 0.914], ["Be", 0.9859, 0.7539, 0.8166], ["O", 0.385, 0.4616, 0.7862], ["Be", 0.052, 0.8415, 0.669], ["Y", 0.5552, 0.0197, 0.7202], ["Y", 0.8526, 0.5239, 0.687], ["O", 0.6872, 0.8594, 0.6623], ["Be", 0.8281, 0.1475, 0.7376], ["Y", 0.1323, 0.6435, 0.9296], ["Be", 0.0955, 0.5043, 0.7371], ["O", 0.4533, 0.737, 0.797], ["Y", 0.6477, 0.6646, 0.8697], ["O", 0.507, 0.5019, 0.6594], ["O", 0.1896, 0.8037, 0.7512], ["Y", 0.237, 0.0833, 0.8125], ["Be", 0.4353, 0.7924, 0.8876], ["O", 0.9872, 0.4786, 0.9594], ["Y", 0.879, 0.9563, 0.8241], ["O", 0.3201, 0.1435, 0.6582], ["O", 0.0376, 0.181, 0.9139], ["O", 0.664, 0.8269, 0.8409], ["Be", 0.5217, 0.4549, 0.7866], ["O", 0.3878, 0.2466, 0.8492], ["Y", 0.3994, 0.5493, 0.9303], ["Be", 0.6491, 0.4924, 0.9497], ["Be", 0.5413, 0.3372, 0.8332], ["O", 0.5433, 0.2316, 0.8984], ["Be", 0.11, 0.9408, 0.9457], ["O", 0.1569, 0.9843, 0.9134], ["O", 0.8047, 0.1487, 0.9619], ["O", 0.5043, 0.984, 0.9585], ["Be", 0.0875, 0.6057, 0.8451], ["O", 0.933, 0.6175, 0.9058], ["Y", 0.3788, 0.0405, 0.9213], ["Be", 0.0903, 0.4289, 0.8868], ["Be", 0.0354, 0.7204, 0.7361], ["O", 0.6414, 0.5706, 0.7683], ["Be", 0.4069, 0.5814, 0.8061], ["Be", 0.8647, 0.4668, 0.8124], ["Y", 0.4687, 0.3307, 0.6889], ["O", 0.9068, 0.7214, 0.751], ["O", 0.7963, 0.1514, 0.658], ["O", 0.0368, 0.9869, 0.6631], ["Be", 0.1211, 0.3107, 0.9327], ["O", 0.6783, 0.3478, 0.6564], ["O", 0.344, 0.6814, 0.6614], ["Be", 0.53, 0.3622, 0.9055], ["Y", 0.8045, 0.3134, 0.9355], ["Be", 0.4632, 0.1673, 0.8648], ["Be", 0.0087, 0.1018, 0.765], ["Be", 0.3433, 0.0049, 0.668], ["Y", 0.5044, 0.6639, 0.6877], ["Be", 0.3798, 0.9347, 0.8446], ["O", 0.4992, 0.7012, 0.8972], ["O", 0.0439, 0.8883, 0.7974], ["O", 0.7919, 0.6373, 0.9567], ["O", 0.8238, 0.1321, 0.8288], ["Y", 0.7394, 0.1658, 0.869], ["O", 0.4381, 0.8397, 0.855], ["Y", 0.0511, 0.8394, 0.876], ["O", 0.0799, 0.0288, 0.8528], ["O", 0.6457, 0.5147, 0.9132], ["O", 0.15, 0.5037, 0.7678], ["O", 0.1336, 0.2632, 0.659], ["Y", 0.0246, 0.3271, 0.8002], ["O", 0.6862, 0.0281, 0.759], ["O", 0.4131, 0.5866, 0.8404], ["Be", 0.4683, 0.2302, 0.7704], ["O", 0.9072, 0.3569, 0.8915], ["O", 0.0163, 0.9914, 0.745], ["Y", 0.255, 0.367, 0.7439], ["O", 0.6663, 0.8732, 0.9572], ["O", 0.1958, 0.8547, 0.6565], ["O", 0.2183, 0.329, 0.9596], ["O", 0.9951, 0.4767, 0.6613], ["Y", 0.6134, 0.7934, 0.7609], ["O", 0.6431, 0.491, 0.8443], ["O", 0.3772, 0.9705, 0.8105], ["O", 0.3436, 0.9604, 0.7018], ["O", 0.5702, 0.2038, 0.6993], ["Y", 0.2208, 0.0112, 0.732], ["O", 0.1691, 0.4622, 0.7128], ["Y", 0.2015, 0.2116, 0.8806], ["Be", 0.8002, 0.5807, 0.8369], ["O", 0.3627, 0.8262, 0.9145], ["O", 0.8732, 0.7448, 0.8438], ["Be", 0.6628, 0.016, 0.9476], ["O", 0.1147, 0.7516, 0.833], ["O", 0.1628, 0.8388, 0.9579], ["O", 0.4553, 0.7869, 0.7211], ["O", 0.5007, 0.0452, 0.6557], ["O", 0.2374, 0.1976, 0.7061], ["Y", 0.2362, 0.7291, 0.6968], ["Be", 0.6168, 0.1942, 0.6678], ["Be", 0.9382, 0.511, 0.8811], ["O", 0.3124, 0.1716, 0.7663], ["O", 0.8022, 0.2662, 0.7216], ["O", 0.6795, 0.7136, 0.7199], ["Be", 0.2523, 0.5083, 0.8457], ["O", 0.4949, 0.4647, 0.962], ["O", 0.8986, 0.5054, 0.8464], ["Y", 0.8812, 0.8759, 0.706], ["Be", 0.6204, 0.5507, 0.7324], ["Be", 0.7581, 0.0132, 0.6738], ["O", 0.3435, 0.0066, 0.87], ["O", 0.1608, 0.5442, 0.8244], ["O", 0.3406, 0.1607, 0.9597]]}, "structure_after_r2scan": {"lattice_angstrom": [[9.567, 5.524, 0.0], [-9.567, 5.524, 0.0], [0.0, 0.0, 45.368]], "sites_fractional": [["Ga", 0.0004, 0.4973, 0.6204], ["Ga", 0.1713, 0.8339, 0.6159], ["Ga", 0.0054, 0.0006, 0.6205], ["Ga", 0.1653, 0.3268, 0.6194], ["Ga", 0.3332, 0.668, 0.6208], ["Ga", 0.3336, 0.1643, 0.6169], ["Ga", 0.5011, 0.5016, 0.6188], ["Ga", 0.6712, 0.8373, 0.6202], ["Ga", 0.5039, 0.0052, 0.617], ["Ga", 0.6708, 0.3392, 0.616], ["Ga", 0.8409, 0.6729, 0.6194], ["Ga", 0.8326, 0.1661, 0.6169], ["N", 0.1664, 0.6634, 0.605], ["N", 0.3365, 0.0007, 0.6025], ["N", 0.1673, 0.1639, 0.6037], ["N", 0.3314, 0.4995, 0.6058], ["N", 0.5029, 0.8351, 0.6056], ["N", 0.4997, 0.3346, 0.6041], ["N", 0.6709, 0.67, 0.6058], ["N", 0.8386, 0.9998, 0.6051], ["N", 0.6696, 0.1708, 0.6028], ["N", 0.8393, 0.506, 0.6045], ["N", 0.0043, 0.837, 0.6039], ["N", 0.0016, 0.3333, 0.6048], ["Ga", 0.1666, 0.6654, 0.5617], ["Ga", 0.3338, 0.0004, 0.5603], ["Ga", 0.166, 0.1659, 0.5612], ["Ga", 0.3325, 0.4998, 0.5622], ["Ga", 0.5003, 0.8331, 0.562], ["Ga", 0.4995, 0.3336, 0.5611], ["Ga", 0.6676, 0.6675, 0.5621], ["Ga", 0.8345, 0.9995, 0.5618], ["Ga", 0.667, 0.167, 0.5605], ["Ga", 0.8352, 0.5017, 0.5614], ["Ga", 0.0002, 0.8343, 0.5613], ["Ga", 0.0007, 0.3339, 0.5617], ["N", 0.0, 0.5, 0.5471], ["N", 0.1667, 0.8333, 0.5471], ["N", 0.0, 0.0, 0.5471], ["N", 0.1667, 0.3333, 0.5471], ["N", 0.3333, 0.6667, 0.5471], ["N", 0.3333, 0.1667, 0.5471], ["N", 0.5, 0.5, 0.5471], ["N", 0.6667, 0.8333, 0.5471], ["N", 0.5, 0.0, 0.5471], ["N", 0.6667, 0.3333, 0.5471], ["N", 0.8333, 0.6667, 0.5471], ["N", 0.8333, 0.1667, 0.5471], ["Ga", 0.0, 0.5, 0.504], ["Ga", 0.1667, 0.8333, 0.504], ["Ga", 0.0, 0.0, 0.504], ["Ga", 0.1667, 0.3333, 0.504], ["Ga", 0.3333, 0.6667, 0.504], ["Ga", 0.3333, 0.1667, 0.504], ["Ga", 0.5, 0.5, 0.504], ["Ga", 0.6667, 0.8333, 0.504], ["Ga", 0.5, 0.0, 0.504], ["Ga", 0.6667, 0.3333, 0.504], ["Ga", 0.8333, 0.6667, 0.504], ["Ga", 0.8333, 0.1667, 0.504], ["N", 0.1667, 0.6667, 0.4898], ["N", 0.3333, 1.0, 0.4898], ["N", 0.1667, 0.1667, 0.4898], ["N", 0.3333, 0.5, 0.4898], ["N", 0.5, 0.8333, 0.4898], ["N", 0.5, 0.3333, 0.4898], ["N", 0.6667, 0.6667, 0.4898], ["N", 0.8333, 1.0, 0.4898], ["N", 0.6667, 0.1667, 0.4898], ["N", 0.8333, 0.5, 0.4898], ["N", 0.0, 0.8333, 0.4898], ["N", 1.0, 0.3333, 0.4898], ["Ga", 0.1667, 0.6667, 0.4467], ["Ga", 0.3333, 1.0, 0.4467], ["Ga", 0.1667, 0.1667, 0.4467], ["Ga", 0.3333, 0.5, 0.4467], ["Ga", 0.5, 0.8333, 0.4467], ["Ga", 0.5, 0.3333, 0.4467], ["Ga", 0.6667, 0.6667, 0.4467], ["Ga", 0.8333, 1.0, 0.4467], ["Ga", 0.6667, 0.1667, 0.4467], ["Ga", 0.8333, 0.5, 0.4467], ["Ga", 0.0, 0.8333, 0.4467], ["Ga", 1.0, 0.3333, 0.4467], ["N", 0.0, 0.5, 0.4326], ["N", 0.1667, 0.8333, 0.4326], ["N", 0.0, 0.0, 0.4326], ["N", 0.1667, 0.3333, 0.4326], ["N", 0.3333, 0.6667, 0.4326], ["N", 0.3333, 0.1667, 0.4326], ["N", 0.5, 0.5, 0.4326], ["N", 0.6667, 0.8333, 0.4326], ["N", 0.5, 0.0, 0.4326], ["N", 0.6667, 0.3333, 0.4326], ["N", 0.8333, 0.6667, 0.4326], ["N", 0.8333, 0.1667, 0.4326], ["Ga", 0.0, 0.5, 0.3895], ["Ga", 0.1667, 0.8333, 0.3895], ["Ga", 0.0, 0.0, 0.3895], ["Ga", 0.1667, 0.3333, 0.3895], ["Ga", 0.3333, 0.6667, 0.3895], ["Ga", 0.3333, 0.1667, 0.3895], ["Ga", 0.5, 0.5, 0.3895], ["Ga", 0.6667, 0.8333, 0.3895], ["Ga", 0.5, 0.0, 0.3895], ["Ga", 0.6667, 0.3333, 0.3895], ["Ga", 0.8333, 0.6667, 0.3895], ["Ga", 0.8333, 0.1667, 0.3895], ["N", 0.1667, 0.6667, 0.3753], ["N", 0.3333, 1.0, 0.3753], ["N", 0.1667, 0.1667, 0.3753], ["N", 0.3333, 0.5, 0.3753], ["N", 0.5, 0.8333, 0.3753], ["N", 0.5, 0.3333, 0.3753], ["N", 0.6667, 0.6667, 0.3753], ["N", 0.8333, 1.0, 0.3753], ["N", 0.6667, 0.1667, 0.3753], ["N", 0.8333, 0.5, 0.3753], ["N", 0.0, 0.8333, 0.3753], ["N", 1.0, 0.3333, 0.3753], ["H", 0.3333, 1.0, 0.3529], ["H", 0.1667, 0.1667, 0.3529], ["H", 0.3333, 0.5, 0.3529], ["H", 0.5, 0.8333, 0.3529], ["H", 0.6667, 0.6667, 0.3529], ["H", 0.6667, 0.1667, 0.3529], ["H", 0.8333, 0.5, 0.3529], ["H", 0.0, 0.8333, 0.3529], ["H", 1.0, 0.3333, 0.3529], ["Ga", 0.9951, 0.4963, 0.9997], ["Ga", 0.1622, 0.8315, 0.9994], ["Ga", 0.9983, 0.9964, 0.0011], ["Ga", 0.1696, 0.3311, 0.9998], ["Ga", 0.3324, 0.6686, 0.0012], ["Ga", 0.3326, 0.1637, 0.0001], ["Ga", 0.4979, 0.498, 0.0022], ["Ga", 0.6654, 0.838, 0.9973], ["Ga", 0.4982, 0.0001, 0.0005], ["Ga", 0.6618, 0.3361, 0.0002], ["Ga", 0.8288, 0.6656, 0.9966], ["Ga", 0.8305, 0.1645, 0.0018], ["N", 0.1631, 0.665, 0.0134], ["N", 0.3305, 0.9965, 0.0138], ["N", 0.1658, 0.1642, 0.0143], ["N", 0.3315, 0.5013, 0.0143], ["N", 0.4999, 0.8348, 0.0142], ["N", 0.496, 0.3307, 0.0155], ["N", 0.665, 0.6705, 0.0128], ["N", 0.8321, 0.9983, 0.0143], ["N", 0.663, 0.1685, 0.0142], ["N", 0.8312, 0.5014, 0.0138], ["N", 0.995, 0.8271, 0.0139], ["N", 0.0016, 0.3317, 0.0135], ["Ga", 0.1659, 0.6667, 0.0569], ["Ga", 0.3329, 0.9996, 0.057], ["Ga", 0.1667, 0.1664, 0.0572], ["Ga", 0.333, 0.5001, 0.0574], ["Ga", 0.501, 0.8338, 0.0571], ["Ga", 0.4996, 0.3326, 0.0578], ["Ga", 0.6677, 0.6684, 0.0563], ["Ga", 0.8329, 0.999, 0.0572], ["Ga", 0.6657, 0.1673, 0.0573], ["Ga", 0.8331, 0.501, 0.0567], ["Ga", 0.9987, 0.8314, 0.0568], ["Ga", 0.0008, 0.3334, 0.0569], ["N", 0.0, 0.5, 0.0714], ["N", 0.1667, 0.8333, 0.0714], ["N", 0.0, 0.0, 0.0714], ["N", 0.1667, 0.3333, 0.0714], ["N", 0.3333, 0.6667, 0.0714], ["N", 0.3333, 0.1667, 0.0714], ["N", 0.5, 0.5, 0.0714], ["N", 0.6667, 0.8333, 0.0714], ["N", 0.5, 0.0, 0.0714], ["N", 0.6667, 0.3333, 0.0714], ["N", 0.8333, 0.6667, 0.0714], ["N", 0.8333, 0.1667, 0.0714], ["Ga", 0.0, 0.5, 0.1145], ["Ga", 0.1667, 0.8333, 0.1145], ["Ga", 0.0, 0.0, 0.1145], ["Ga", 0.1667, 0.3333, 0.1145], ["Ga", 0.3333, 0.6667, 0.1145], ["Ga", 0.3333, 0.1667, 0.1145], ["Ga", 0.5, 0.5, 0.1145], ["Ga", 0.6667, 0.8333, 0.1145], ["Ga", 0.5, 0.0, 0.1145], ["Ga", 0.6667, 0.3333, 0.1145], ["Ga", 0.8333, 0.6667, 0.1145], ["Ga", 0.8333, 0.1667, 0.1145], ["N", 0.1667, 0.6667, 0.1286], ["N", 0.3333, 1.0, 0.1286], ["N", 0.1667, 0.1667, 0.1286], ["N", 0.3333, 0.5, 0.1286], ["N", 0.5, 0.8333, 0.1286], ["N", 0.5, 0.3333, 0.1286], ["N", 0.6667, 0.6667, 0.1286], ["N", 0.8333, 1.0, 0.1286], ["N", 0.6667, 0.1667, 0.1286], ["N", 0.8333, 0.5, 0.1286], ["N", 0.0, 0.8333, 0.1286], ["N", 1.0, 0.3333, 0.1286], ["Ga", 0.1667, 0.6667, 0.1717], ["Ga", 0.3333, 1.0, 0.1717], ["Ga", 0.1667, 0.1667, 0.1717], ["Ga", 0.3333, 0.5, 0.1717], ["Ga", 0.5, 0.8333, 0.1717], ["Ga", 0.5, 0.3333, 0.1717], ["Ga", 0.6667, 0.6667, 0.1717], ["Ga", 0.8333, 1.0, 0.1717], ["Ga", 0.6667, 0.1667, 0.1717], ["Ga", 0.8333, 0.5, 0.1717], ["Ga", 0.0, 0.8333, 0.1717], ["Ga", 1.0, 0.3333, 0.1717], ["N", 0.0, 0.5, 0.1858], ["N", 0.1667, 0.8333, 0.1858], ["N", 0.0, 0.0, 0.1858], ["N", 0.1667, 0.3333, 0.1858], ["N", 0.3333, 0.6667, 0.1858], ["N", 0.3333, 0.1667, 0.1858], ["N", 0.5, 0.5, 0.1858], ["N", 0.6667, 0.8333, 0.1858], ["N", 0.5, 0.0, 0.1858], ["N", 0.6667, 0.3333, 0.1858], ["N", 0.8333, 0.6667, 0.1858], ["N", 0.8333, 0.1667, 0.1858], ["Ga", 0.0, 0.5, 0.229], ["Ga", 0.1667, 0.8333, 0.229], ["Ga", 0.0, 0.0, 0.229], ["Ga", 0.1667, 0.3333, 0.229], ["Ga", 0.3333, 0.6667, 0.229], ["Ga", 0.3333, 0.1667, 0.229], ["Ga", 0.5, 0.5, 0.229], ["Ga", 0.6667, 0.8333, 0.229], ["Ga", 0.5, 0.0, 0.229], ["Ga", 0.6667, 0.3333, 0.229], ["Ga", 0.8333, 0.6667, 0.229], ["Ga", 0.8333, 0.1667, 0.229], ["N", 0.1667, 0.6667, 0.2431], ["N", 0.3333, 1.0, 0.2431], ["N", 0.1667, 0.1667, 0.2431], ["N", 0.3333, 0.5, 0.2431], ["N", 0.5, 0.8333, 0.2431], ["N", 0.5, 0.3333, 0.2431], ["N", 0.6667, 0.6667, 0.2431], ["N", 0.8333, 1.0, 0.2431], ["N", 0.6667, 0.1667, 0.2431], ["N", 0.8333, 0.5, 0.2431], ["N", 0.0, 0.8333, 0.2431], ["N", 1.0, 0.3333, 0.2431], ["H", 0.3333, 1.0, 0.2656], ["H", 0.1667, 0.1667, 0.2656], ["H", 0.3333, 0.5, 0.2656], ["H", 0.5, 0.8333, 0.2656], ["H", 0.6667, 0.6667, 0.2656], ["H", 0.6667, 0.1667, 0.2656], ["H", 0.8333, 0.5, 0.2656], ["H", 0.0, 0.8333, 0.2656], ["H", 1.0, 0.3333, 0.2656], ["O", 0.8524, 0.6055, 0.8016], ["Be", 0.1694, 0.1505, 0.6718], ["Y", 0.234, 0.7484, 0.7926], ["Y", 0.9851, 0.2989, 0.6868], ["O", 0.5817, 0.2124, 0.8421], ["O", 0.0452, 0.8211, 0.7042], ["Be", 0.7895, 0.6262, 0.7726], ["Be", 0.9442, 0.8762, 0.7685], ["O", 0.5214, 0.3341, 0.7972], ["O", 0.3387, 0.6875, 0.9598], ["O", 0.1043, 0.5928, 0.8788], ["O", 0.546, 0.1934, 0.7538], ["O", 0.9595, 0.2111, 0.7518], ["O", 0.8883, 0.7007, 0.6596], ["O", 0.1441, 0.3772, 0.8618], ["Y", 0.8589, 0.9825, 0.9277], ["Be", 0.6507, 0.2978, 0.7266], ["O", 0.1667, 0.4635, 0.9174], ["Be", 0.4889, 0.7718, 0.8336], ["Be", 0.4146, 0.834, 0.9452], ["O", 0.7907, 0.0342, 0.707], ["Be", 0.8062, 0.6555, 0.9199], ["Y", 0.6274, 0.1512, 0.7967], ["O", 0.8236, 0.3487, 0.7953], ["Be", 0.3428, 0.304, 0.9492], ["O", 0.8212, 0.9145, 0.7771], ["O", 0.4432, 0.4838, 0.7223], ["O", 0.6588, 0.359, 0.9595], ["O", 0.9967, 0.9728, 0.9611], ["O", 0.6666, 0.4545, 0.7201], ["O", 0.0576, 0.1562, 0.797], ["O", 0.8275, 0.7981, 0.9026], ["O", 0.013, 0.5836, 0.7226], ["O", 0.6942, 0.0688, 0.9128], ["O", 0.3674, 0.3379, 0.9137], ["Be", 0.974, 0.7614, 0.817], ["O", 0.3748, 0.4681, 0.7862], ["Be", 0.0438, 0.841, 0.6691], ["Y", 0.5477, 0.0252, 0.7183], ["Y", 0.8426, 0.5182, 0.6877], ["O", 0.6814, 0.8577, 0.6618], ["Be", 0.8106, 0.1521, 0.7377], ["Y", 0.1242, 0.6473, 0.9292], ["Be", 0.0846, 0.5053, 0.7372], ["O", 0.4401, 0.7446, 0.7958], ["Y", 0.6384, 0.6739, 0.8691], ["O", 0.5008, 0.5081, 0.6591], ["O", 0.1779, 0.809, 0.7518], ["Y", 0.2219, 0.0947, 0.8121], ["Be", 0.4232, 0.7973, 0.8868], ["O", 0.9841, 0.48, 0.9592], ["Y", 0.8694, 0.9669, 0.8242], ["O", 0.3136, 0.1442, 0.6581], ["O", 0.0312, 0.1886, 0.9144], ["O", 0.6501, 0.8271, 0.8382], ["Be", 0.5138, 0.4665, 0.7873], ["O", 0.3751, 0.2535, 0.8488], ["Y", 0.3958, 0.5553, 0.9302], ["Be", 0.6435, 0.4947, 0.9496], ["Be", 0.5299, 0.3431, 0.8328], ["O", 0.5342, 0.2371, 0.8976], ["Be", 0.1015, 0.9392, 0.9461], ["O", 0.1466, 0.9838, 0.9139], ["O", 0.801, 0.1491, 0.9619], ["O", 0.4987, 0.9867, 0.9583], ["Be", 0.0743, 0.6123, 0.8451], ["O", 0.9261, 0.6261, 0.9057], ["Y", 0.3702, 0.0461, 0.921], ["Be", 0.082, 0.4354, 0.8865], ["Be", 0.0262, 0.7266, 0.736], ["O", 0.6338, 0.5841, 0.7691], ["Be", 0.3908, 0.5881, 0.8049], ["Be", 0.8536, 0.4736, 0.8128], ["Y", 0.4517, 0.3385, 0.6895], ["O", 0.8969, 0.7314, 0.751], ["O", 0.8082, 0.148, 0.657], ["O", 0.0296, 0.9871, 0.6628], ["Be", 0.1165, 0.319, 0.9328], ["O", 0.6708, 0.3483, 0.6565], ["O", 0.3367, 0.6834, 0.6613], ["Be", 0.5218, 0.3675, 0.9052], ["Y", 0.8004, 0.3134, 0.9359], ["Be", 0.4502, 0.1741, 0.8645], ["Be", 0.9719, 0.0875, 0.7661], ["Be", 0.3332, 0.0038, 0.6681], ["Y", 0.4987, 0.6698, 0.6878], ["Be", 0.3683, 0.943, 0.8443], ["O", 0.4866, 0.7052, 0.8963], ["O", 0.0296, 0.8948, 0.798], ["O", 0.7856, 0.6399, 0.9567], ["O", 0.8083, 0.1365, 0.8296], ["Y", 0.7255, 0.1769, 0.8691], ["O", 0.4275, 0.8473, 0.8543], ["Y", 0.0387, 0.8447, 0.8762], ["O", 0.067, 0.0355, 0.8532], ["O", 0.6373, 0.5197, 0.913], ["O", 0.1379, 0.5016, 0.7678], ["O", 0.1334, 0.2677, 0.6585], ["Y", 0.0083, 0.3296, 0.8], ["O", 0.6667, 0.0344, 0.7587], ["O", 0.3957, 0.5943, 0.8392], ["Be", 0.456, 0.2403, 0.7701], ["O", 0.8982, 0.3647, 0.8918], ["O", 0.0173, 0.0016, 0.7443], ["Y", 0.2399, 0.3639, 0.7453], ["O", 0.6634, 0.877, 0.957], ["O", 0.1885, 0.8557, 0.6565], ["O", 0.2138, 0.3354, 0.9595], ["O", 0.9887, 0.4752, 0.6615], ["Y", 0.6053, 0.805, 0.7601], ["O", 0.63, 0.4987, 0.8435], ["O", 0.3635, 0.9783, 0.8103], ["O", 0.3335, 0.9578, 0.7016], ["O", 0.5443, 0.2076, 0.6997], ["Y", 0.2176, 0.0182, 0.732], ["O", 0.1569, 0.4623, 0.7131], ["Y", 0.1917, 0.2205, 0.88], ["Be", 0.7878, 0.5873, 0.8369], ["O", 0.3522, 0.8309, 0.9141], ["O", 0.8603, 0.7511, 0.8437], ["Be", 0.6563, 0.018, 0.9473], ["O", 0.1025, 0.7594, 0.8336], ["O", 0.1575, 0.8404, 0.9581], ["O", 0.4495, 0.792, 0.7212], ["O", 0.4954, 0.0473, 0.6564], ["O", 0.2256, 0.1998, 0.7055], ["Y", 0.2269, 0.7282, 0.6968], ["Be", 0.5893, 0.199, 0.6685], ["Be", 0.9285, 0.5181, 0.8815], ["O", 0.3008, 0.1837, 0.7658], ["O", 0.7807, 0.2654, 0.7201], ["O", 0.6709, 0.7183, 0.7202], ["Be", 0.236, 0.5148, 0.8448], ["O", 0.4899, 0.4673, 0.9618], ["O", 0.8857, 0.5128, 0.8469], ["Y", 0.8755, 0.8787, 0.7072], ["Be", 0.6089, 0.557, 0.733], ["Be", 0.754, 0.0109, 0.6735], ["O", 0.3333, 0.0143, 0.8699], ["O", 0.1432, 0.55, 0.8238], ["O", 0.3358, 0.1658, 0.9594]]}, "definitions": "The barrier for holes is the channel's valence edge less the insulator's, and that for electrons is the insulator's conduction edge less the channel's. By our own rule, the glass's valence edge passes over one filled level for every 20 anions, which in oxides usually puts it 0.2 to 0.7 eV under the highest, and with nitrogen can put it further. Its conduction edge passes over up to as many empty levels that are spread over fewer than ten atoms.", "run_times": ["r²SCAN and HSE06 on the channel's crystal (4 atoms): 11 s on 16 vCPUs (Intel Xeon).", "melt, quench and vibrations of the glass with PET-MAD, 6 runs (121 atoms): 1,148 to 1,803 s each on 4 vCPUs (AMD EPYC, Intel Xeon).", "r²SCAN relaxation of the glass in the DFT code, 6 runs (121 atoms): 194 to 363 s each on 16 vCPUs (Intel Xeon).", "levels of the glass in the DFT code, once with HSE06 and twice with dielectric-dependent PBE0, 6 runs (121 atoms): 228 to 395 s each on 16 vCPUs (Intel Xeon).", "melt and quench of the insulator on the channel with PET-MAD, 10 runs (309 atoms): 752 to 1,524 s each on 16 vCPUs (AMD EPYC, Intel Xeon).", "r²SCAN relaxation of the stack in the DFT code, 10 runs (399 atoms): 554 to 1,122 s each on 16 vCPUs (Intel Xeon)."]}